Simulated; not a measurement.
{"formula": "Sr2Au7Ga12", "space_group": "P-3", "property": "Mössbauer parameters", "of": {"nucleus": "197Au"}, "method": {"name": "r²SCAN", "program": "dft", "known_error": "Those of linear gold(I) were 11 to 38% too small, and those of square-planar gold(III) up to 1.9 mm/s off, most of all where the measured one is near zero."}, "notes": ["Spin–orbit coupling is left out, which can move the gradients at and beside Au. In our tests it moved some heavy elements' by next to nothing, and Bi's in Bi₂Se₃ by over half.", "The line was fitted to shifts from −1.47 to +2.45 mm/s, so one outside that range may be further off."], "caution": "Some of these results are doubtful; see the notes after them.", "structure": {"cell": {"a": 10.496, "c": 4.304}, "sites": [["Sr", "2d", "1/3", "2/3", 0.2388], ["Au", "1a", 0, 0, 0], ["Au", "6g", 0.106, 0.4055, 0.7244], ["Ga", "6g", 0.0617, 0.6279, 0.7637], ["Ga", "6g", 0.1264, 0.8626, 0.2386]], "relaxed_in": "r²SCAN", "starting_structure": "a calculated one from the Alexandria database"}, "values": {"sites": {"Au1": {"isomer_shift_mm_per_s": null, "quadrupole_splitting_mm_per_s": 1.42, "Vzz_1e21_V_per_m2": 13.4, "asymmetry": 0, "Vzz_axis": "along c"}, "Au2": {"isomer_shift_mm_per_s": null, "quadrupole_splitting_mm_per_s": 0.72, "Vzz_1e21_V_per_m2": 6.7, "asymmetry": 0.31, "Vzz_axis": "at 38° to its shortest bond (to Ga)"}}}, "ground_state": {"method": "r²SCAN", "program": "dft", "energy_above_hull_meV_per_atom": 45, "magnetic_order": "none"}, "notes_on_the_results": {"notes": ["The parameters are for atoms at rest. Velocities are for the γ ray of 77.3 keV. The splitting has the sign of eQVzz, for the ground level's tabulated quadrupole moment Q of +547 mb (Stone, IAEA, INDC(NDS)-0833, 2021). A site's number counts its element's sites in the structure's order.", "At Au1 the isomer shift comes out as +4.70 mm/s.", "At Au2 the isomer shift comes out as +4.20 mm/s.", "At Au2, a coarser mesh of k-points changes the quadrupole splitting by 0.06 mm/s.", "By Löwdin's projections in the DFT code, Au1's d orbitals hold 9.53 electrons, and dxy + dx²−y² − (dxz + dyz)/2 − dz² is −0.09, with z along the axis of Vzz; Au2's d orbitals hold 9.54 electrons, and dxy + dx²−y² − (dxz + dyz)/2 − dz² is −0.02, with z along the axis of Vzz. These counts move charge from anions to cations, so they compare only between sites with like neighbours, and to about 0.03 electron. A positive imbalance makes Vzz more positive, but uneven p orbitals, which aren't counted, often outweigh it.", "The isomer shift is against a source in Pt, from the density at the nucleus by a straight line that is fitted to the measured shifts of 12 sites. It misses those by nearly a fifth of their range, so the shift isn't given as a value."]}, "run_times": {"this_property": ["r²SCAN single point with electric field gradients (21 atoms, 468 k-points): 67 s on 16 vCPUs (Intel Xeon).", "r²SCAN single point with electric field gradients on a coarser k-mesh as a check (21 atoms, 300 k-points): 1.8 min on 4 vCPUs (Intel Xeon).", "r²SCAN single point (21 atoms, 300 k-points): 80 s on 16 vCPUs (Intel Xeon).", "Together these used 46 vCPU-minutes."]}}